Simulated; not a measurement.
{"formula": "Sc6Ge2SiTe3", "space_group": "C2/m", "property": "relaxed structure and formation energy", "method": {"name": "r²SCAN", "program": "dft", "known_error": "On compounds other than oxides and halides in our tests, it missed measured formation enthalpies by 0.06 eV per atom and volumes by 1.6% on average. Its competing phases and elements may have used any of our builds. Put on one zero, their energies agreed within 0.13 meV per atom in nine of ten, but about one magnetic run in fifty ended in another state."}, "notes": ["A learned potential took the relaxation's first steps, and DFT finished it. No distortion of lower symmetry was looked for, except any that an order of spins or orbitals brings, so the crystal may be unstable against one.", "The values with spin–orbit coupling rest on a further run, with no atom moved. All the others leave it out.", "The hull is built from a list of measured and predicted phases of these elements, in the same method. Most of those were relaxed by a learned potential and then loosely by DFT, which in a few left the potential's cell as it was.", "In our tests the cohesive energies of 22 transition metals missed by 0.4 eV per atom on average, and a compound carries its elements' errors in proportion.", "The states at the Fermi level are averaged over about 0.1 eV.", "A label such as Sc1 counts that element's sites, in the structure's order.", "Our list of phases has no other structure of this formula, so none was compared."], "structure": {"cell": {"a": 17.723, "b": 4.004, "c": 8.153, "beta": 104.72}, "sites": [["Sc", "4i", 0.1588, 0, 0.1012], ["Sc", "4i", 0.174, 0, 0.5649], ["Sc", "4i", 0.4928, 0, 0.7695], ["Ge", "4i", 0.3335, 0, 0.667], ["Si", "2a", 0, 0, 0], ["Te", "2c", 0, 0, 0.5], ["Te", "4i", 0.3332, 0, 0.1667]], "relaxed_in": "r²SCAN", "before_relaxation": {"source": "a calculated one from the Alexandria database", "space_group": "C2/m", "cell": {"a": 17.715, "b": 4.006, "c": 8.149, "beta": 104.72}, "sites": [["Sc", "4i", 0.1586, 0, 0.0996], ["Sc", "4i", 0.1735, 0, 0.5653], ["Sc", "4i", 0.4934, 0, 0.7698], ["Ge", "4i", 0.3335, 0, 0.6672], ["Si", "2a", 0, 0, 0], ["Te", "2c", 0, 0, 0.5], ["Te", "4i", 0.333, 0, 0.1668]]}}, "values": {"formation_energy_eV_per_atom": -1.147, "energy_above_hull_meV_per_atom": 31, "cohesive_energy_eV_per_atom": 4.76, "band_gap_eV": 0.0, "states_at_fermi_level_per_eV_per_atom": 0.14, "unenhanced_sommerfeld_coefficient_mJ_per_K2_per_mol_of_atoms": 0.34, "density_g_per_cm3": 4.9, "volume_Å3_per_atom": 23.31, "magnetic_order": "none", "formation_energy_with_spin_orbit_eV_per_atom": -1.143, "band_gap_with_spin_orbit_eV": 0.0, "states_at_fermi_level_with_spin_orbit_per_eV_per_atom": 0.14, "dimensions_of_bonding": 3, "is_polar": false, "nearest_neighbours_Å": {"Sc–Si": 2.72, "Sc–Ge": 2.73, "Sc–Te": 2.99}, "neighbours": {"Sc1": "1 Si at 2.72 Å, 2 Ge at 2.73 Å and 3 Te (2 at 2.99 and 1 at 3.00 Å)", "Sc2": "3 Ge (2 at 2.73 and 1 at 2.74 Å) and 3 Te at 2.99 Å", "Sc3": "2 Si at 2.73 Å, 1 Ge at 2.73 Å and 3 Te (1 at 2.99 and 2 at 3.00 Å)", "Ge": "6 Sc (5 at 2.73 and 1 at 2.74 Å) [octahedron, angles 86 to 94°]", "Si": "6 Sc (2 at 2.72 and 4 at 2.73 Å) [octahedron, angles 86 to 94°]", "Te1 and Te2": "6 Sc at 2.99 to 3.00 Å [TeSc₆ octahedron, angles 84 to 96°]"}, "shortest_distances_of_other_pairs_Å": {"Sc–Sc": 3.7}, "lowest_mixture_of_other_formulas": [{"formula": "Sc3GeTe2", "space_group": "Fddd", "share_of_atoms": 0.5, "formation_energy_eV_per_atom": -1.263, "structure_is_from": "Alexandria"}, {"formula": "Sc2GeTe", "space_group": "P6_3/mmc", "share_of_atoms": 0.333, "formation_energy_eV_per_atom": -1.204, "structure_is_by_analogy": true}, {"formula": "ScSi", "space_group": "Cmcm", "share_of_atoms": 0.167, "formation_energy_eV_per_atom": -0.87, "structure_is_from": "the Materials Project"}], "energy_above_that_mixture_meV_per_atom": 31}, "notes_on_the_results": {"notes": ["Through its 3 Te, each Sc shares edges with 3 Sc, and corners with 9 Sc (Sc–Te–Sc 84 to 180°). That count leaves out Ge and Si.", "The formation energy is relative to hcp Sc (ferromagnetic in r²SCAN, unlike the real metal; the moments lower that metal by about 40 meV per Sc atom), diamond Ge, diamond Si and trigonal Te.", "No lower state came from starting with parallel spins."]}, "run_times": {"relaxation_and_ground_state": ["The learned potential PET-MAD, first guess at the structure, which DFT may not use (12 atoms): 13 s on 4 vCPUs (AMD EPYC).", "r²SCAN single point, 2 runs (12 atoms): 18 s (36 k-points, spin-polarised) and 22 s (135 k-points, light settings) on 4 vCPUs (Intel Xeon).", "r²SCAN single point, 3 runs (12 atoms): from 5 s (135 k-points, spin-polarised, light settings) to 15 s (288 k-points) on 16 vCPUs, summing to 33 s.", "r²SCAN relaxation (12 atoms, 135 k-points, 4 steps): 7 s on 16 vCPUs (AMD EPYC).", "r²SCAN single point with band energies (12 atoms, 160 k-points, bands at 225 k-points): 10 s on 16 vCPUs (AMD EPYC).", "r²SCAN single point with density of states (12 atoms, 80 k-points, 640-point k-mesh for the density of states): 18 s on 16 vCPUs (Intel Xeon).", "r²SCAN+SOC single point with density of states (12 atoms, 80 k-points, 640-point k-mesh for the density of states): 27 s on 16 vCPUs (AMD EPYC).", "Together these used 29 vCPU-minutes."]}}